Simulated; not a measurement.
{"formula": "CrPSeS3", "space_group": "C2/m", "property": "Bader charges", "method": {"name": "r²SCAN+rVV10, with Bader's analysis of the density", "program": "our DFT code", "known_error": "In our tests on over 100 crystals, our DFT code's and VASP's mean charges of an element differed by 0.01 e in the median, and by about 0.3 e at most, in perchlorates, where our DFT code's match a calculation with all the electrons."}, "notes": ["Sites are numbered by element in the order of the structure's list, and are given only where an element's atoms differ by 0.05 e or more.", "A Bader charge is not an oxidation state: in a salt it's usually smaller, and in an alloy it also counts how the atoms share the space.", "Our own script averages the atoms' charges, and gives any maximum of the density on a bond between two like atoms of a non-metal or metalloid to those atoms.", "The remaining notes are on the crystal's structure and ground state.", "Without a U, the gap in r²SCAN+rVV10 of a compound with moments on an open d shell can be several times too narrow.", "r²SCAN+rVV10 can choose the wrong magnetic order, or give one to a crystal that really has none."], "values": {"mean_charges_e": {"Cr": 1.36, "P": 1.33, "Se": -0.49, "S": -0.73}, "charges_of_unlike_sites_e": {"S1": -0.69, "S2": -0.75}, "mean_basin_volumes_Å3": {"Cr": 10.1, "P": 11.2, "Se": 27.6, "S": 26.3}}, "structure": {"cell": {"a": 11.202, "b": 7.388, "c": 6.185, "beta": 90.9}, "sites": [["Cr", "4g", 0, 0.24, 0], ["P", "4i", 0.1979, 0, 0.837], ["Se", "4i", 0.3978, 0, 0.7947], ["S", "4i", 0.1262, 0, 0.1467], ["S", "8j", 0.1347, 0.2312, 0.7042]], "relaxed_in": "r²SCAN+rVV10", "starting_structure": "a calculated one from the Open Quantum Materials Database"}, "ground_state": {"method": "r²SCAN+rVV10", "program": "our DFT code", "energy_above_hull_meV_per_atom": 0, "magnetic_order": "antiferromagnetic"}, "run_times": {"this_property": ["Our DFT code, r²SCAN+rVV10 single point with Bader charges (24 atoms, 72 k-points, spin-polarised): 39 s on 16 vCPUs (AMD EPYC)."]}}